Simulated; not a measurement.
{"formula": "KNaCa2Cl6", "space_group": "R3", "property": "spin–orbit splittings at the band edges", "method": {"name": "r²SCAN with spin–orbit coupling", "program": "dft", "known_error": "In our tests on 11 semiconductors with no atom heavier than tellurium, r²SCAN's split-off energies were typically 5% under the measured ones (in Carrier and Wei, arXiv:cond-mat/0403409), while its gaps are usually too narrow, and its spin splittings have had only one test against measurement (Sakano et al., arXiv:1205.3005)."}, "notes": ["The bands, and so the gap, were made self-consistent with spin–orbit coupling, with no atom moved.", "The remaining notes are on the crystal's structure and ground state.", "The gap of a halide in r²SCAN+rVV10 is typically 25 to 35% too narrow, by our tests."], "caution": "Some of these results are doubtful; see the notes after them.", "structure": {"cell": {"a": 7.173, "c": 18.578}, "sites": [["K", "3a", 0, 0, 0], ["Na", "3a", 0, 0, 0.4828], ["Ca", "3a", 0, 0, 0.2788], ["Ca", "3a", 0, 0, 0.7851], ["Cl", "9b", 0.0124, 0.3709, 0.5395], ["Cl", "9b", 0.0177, 0.6044, 0.0418]], "relaxed_in": "r²SCAN+rVV10", "starting_structure": "a calculated one from the Alexandria database"}, "values": {"r²SCAN_gap_without_the_coupling_eV": 6.25, "r²SCAN_gap_with_the_coupling_eV": 6.22, "valence_top_at": "Γ", "conduction_bottom_at": "Γ", "valence_spin_splitting_meV": 0, "valence_spin_splitting_coefficient_α_eV_Å": "under 0.05", "conduction_spin_splitting_meV": 0, "conduction_spin_splitting_coefficient_α_eV_Å": "under 0.05"}, "ground_state": {"method": "r²SCAN+rVV10", "program": "dft", "energy_above_hull_meV_per_atom": 31, "magnetic_order": "none"}, "notes_on_the_results": {"notes": ["Without the coupling, the valence edge at Γ has three levels within 33 meV. With it, the second pair of levels there lies 26 meV lower than the first, and the third 104 meV lower. The closest fit to one threefold level has a split-off energy of 87 meV. That doesn't count as a value, since without the coupling another level lies only 183 meV beyond them, and may be among those pairs.", "Without the coupling, the conduction edge isn't a threefold level that lies clear of the other bands, so it gets no split-off energy.", "Spins at the valence edge: the band's two branches lie within 1 meV of each other. Near Γ they have no splitting that is linear in k, or one with a coefficient under 0.05 eV Å. The fit gives about 0.028, which is too small to be resolved here.", "Spins at the conduction edge: the band's two branches lie within 1 meV of each other. Near Γ they have no splitting that is linear in k, or one with a coefficient under 0.05 eV Å."]}, "run_times": {"this_property": ["r²SCAN single point, 2 runs (10 atoms): 5 s (50 k-points) and 9 s (162 k-points) on 4 vCPUs (AMD EPYC).", "r²SCAN single point with band energies, 2 runs (10 atoms, 50 k-points): 5 s (bands at 3 k-points) and 20 s (bands at 40 k-points) on 4 vCPUs.", "r²SCAN+SOC single point with band energies (10 atoms, 50 k-points, with a search for the band edges over many further k-points): 34 s on 16 vCPUs (Intel Xeon).", "Together these used 12 vCPU-minutes."]}}